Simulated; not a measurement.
{"material": "amorphous Sb₁₁S₇₃Se₁₆", "family": "infrared chalcogenide glasses", "design": {"base": "S", "second": "Se", "second_percent": 16, "third": "Sb", "third_percent": 11, "fourth": null, "fourth_percent": 0}, "nominal_atomic_percent": {"S": 73.0, "Sb": 11.0, "Se": 16.0}, "method": "One cell of this glass. A learned potential (a NEP) made a melt of about 100 atoms at 1400 K. The DFT code then cooled it on r²SCAN+rVV10's own forces, from 1200 to 300 K at 14 K/ps under 0.3 GPa, at Γ, with large-core PAW datasets, a cutoff of 300 eV, a smearing of 0.15 eV, steps of 7 fs and a loose convergence of the electrons. It then relaxed the atoms and the volume at 0 K, with its usual datasets. One cell's values scatter about the glass's. The load was chosen to bring six trial glasses near their measured densities when a learned potential cooled them. So fast a quench leaves more disorder than a real glass has, and the composition may really crystallise or unmix. The DFT code calculated the cells in r²SCAN+rVV10 at Γ, without spin. A cell counts as relaxed if no force is over 0.15 eV/Å. A learned potential proposes how the ions follow a strain or a field, and directions in which it slides are pinned. That can leave one cell's modulus a fifth too high. The moduli are Voigt's averages, an upper bound. Neighbours are counted within 0.4 Å of the sum of their covalent radii but not across four-membered rings, and their means are over the atoms. The mean bond length averages each kind of bond's median. The formation energy is from the elements' crystals, in the same build and at the same cutoff but on their own k-meshes, with no correction. The electrons' responses are plain r²SCAN's. ε∞ and the Born charges are by perturbation theory, on a shifted 2×2×2 mesh. The spectrum is the DFT code's, of independent electrons on a 2×2×2 mesh, with the empty bands raised by HSE06's shift. Tauc's line is fitted where α is 100,000 to 400,000 per cm. The index is at 1550 nm, from that spectrum alone. The index leaves out the defects' absorption, below the Tauc gap or under 0.25 eV in r²SCAN. From that cut up to the foot of the range of Tauc's fit, or to 0.2 eV above the cut if that is higher, ε₂ is capped by a curve of Tauc's form, (1 − cut/E)², which is scaled to meet the spectrum there, so that ε₂ falls to zero with no step. That shape is a choice. The cut, and the share of ε₂ that the cap keeps, are the whole glass's. A nearly gapless cell's index can be a fifth from the others'. In plain r²SCAN this cell's gap is 1.59 eV at Γ, but 1.53 eV on the spectrum's mesh, so a gap at Γ overstates its band gap.", "check_against_measurements": "None of these values has been checked against measurements.", "atoms_in_the_cell": {"S": 71, "Sb": 10, "Se": 16}, "density_g_per_cm3": 2.908, "youngs_modulus_gpa": null, "mean_coordination": 2.103, "mean_bond_length_angstrom": 2.232, "formation_energy_ev_per_atom": 0.013, "static_dielectric_constant": 7.133, "refractive_index": 2.33, "tauc_gap_ev": 1.999, "bulk_modulus_gpa": null, "shear_modulus_gpa": null, "electronic_dielectric_constant": 5.569, "hse06_gap_between_levels_at_gamma_ev": 2.193, "failures": [], "structure_relaxed_by_dft": {"cubic_cell_side_angstrom": 13.952, "positions_angstrom": {"S": [[4.585, 13.554, 9.209], [10.912, 2.954, 12.151], [9.421, 3.039, 10.495], [0.794, 4.688, 7.394], [1.535, 10.583, 6.883], [3.694, 5.265, 13.219], [13.042, 10.522, 3.977], [3.215, 2.135, 6.69], [2.845, 13.769, 10.271], [8.812, 11.949, 0.863], [8.222, 3.634, 1.921], [3.922, 8.047, 1.586], [6.017, 13.712, 5.621], [5.853, 6.063, 4.545], [12.48, 13.804, 11.661], [13.909, 12.079, 0.826], [7.643, 7.864, 1.597], [7.508, 0.938, 13.789], [1.894, 0.621, 6.897], [2.675, 9.237, 10.146], [10.7, 4.774, 3.811], [13.947, 1.553, 6.793], [9.394, 5.588, 7.524], [3.743, 13.715, 2.252], [11.496, 7.265, 0.302], [12.242, 9.764, 2.214], [9.878, 1.329, 7.373], [13.819, 10.022, 0.942], [1.681, 2.216, 3.739], [12.931, 12.174, 8.551], [7.037, 6.391, 0.312], [11.271, 4.891, 7.973], [8.723, 4.274, 3.859], [0.405, 3.824, 9.162], [6.69, 11.851, 5.125], [1.32, 2.862, 0.155], [7.419, 1.152, 4.991], [4.108, 3.448, 12.198], [3.333, 11.496, 6.506], [6.06, 3.561, 11.693], [3.488, 2.282, 4.58], [2.774, 8.045, 5.309], [8.113, 2.124, 6.659], [11.206, 11.089, 8.268], [9.332, 11.682, 11.524], [5.606, 0.191, 13.479], [10.326, 11.692, 13.54], [2.608, 10.887, 3.406], [2.618, 5.336, 2.855], [13.31, 1.986, 8.632], [6.302, 9.205, 10.233], [7.731, 10.992, 6.698], [8.468, 13.942, 1.388], [4.151, 1.044, 0.68], [10.342, 6.24, 11.008], [6.613, 9.916, 12.127], [7.383, 11.859, 11.845], [2.463, 7.334, 10.728], [5.882, 11.051, 1.559], [13.397, 7.107, 13.486], [8.135, 8.769, 9.354], [11.594, 13.629, 3.16], [9.01, 9.837, 3.405], [0.858, 0.94, 13.68], [6.551, 4.684, 1.383], [13.423, 5.297, 12.555], [8.483, 1.304, 10.355], [11.96, 9.456, 11.432], [0.042, 12.048, 6.81], [9.467, 0.072, 8.929], [0.142, 1.03, 11.69]], "Sb": [[12.905, 6.276, 6.705], [3.507, 11.47, 1.199], [5.764, 9.011, 2.91], [8.272, 6.279, 9.702], [13.934, 12.729, 3.255], [9.881, 11.083, 5.45], [11.353, 8.694, 9.181], [1.963, 8.49, 3.031], [3.461, 5.706, 5.173], [10.091, 8.253, 12.469]], "Se": [[11.817, 3.014, 4.568], [9.187, 7.81, 4.317], [6.036, 3.423, 9.391], [6.54, 7.112, 6.417], [10.651, 8.66, 6.026], [13.338, 3.923, 0.341], [13.704, 8.026, 8.449], [12.044, 1.73, 2.54], [4.795, 6.977, 7.988], [4.568, 11.528, 8.356], [1.5, 10.65, 11.492], [4.344, 6.884, 11.972], [2.998, 12.363, 11.999], [0.84, 4.336, 3.716], [10.868, 0.968, 12.873], [4.314, 4.688, 8.609]]}}, "notes_on_the_results": {"why_null": "Values of youngs_modulus_gpa, bulk_modulus_gpa and shear_modulus_gpa that aren't known to be sound are left out."}, "run_times": ["melt and quench on a learned NEP in LAMMPS, and an anneal on PET-MAD-S 1.6, of which only 4 hot melts are used here, 6 runs (97 to 102 atoms): 1,256 to 1,524 s each on 4 vCPUs (AMD EPYC).", "r²SCAN+rVV10 dynamics in the DFT code, for one of a quench's four stages, 16 runs (97 to 102 atoms): 276 to 593 s each on one H100.", "r²SCAN+rVV10 relaxation, 4 runs (97 to 102 atoms): 68 to 1,091 s each on 8 vCPUs (AMD EPYC, Intel Xeon).", "r²SCAN optical spectrum and HSE06 levels in the DFT code, 4 runs (97 to 102 atoms): 90 to 259 s each on 16 vCPUs (AMD EPYC, Intel Xeon).", "r²SCAN+rVV10 elastic constants in the DFT code, with the ions' moves proposed by the learned potential PET-MAD-S 1.6, 4 runs (97 to 102 atoms): 145 to 302 s each on 16 vCPUs (AMD EPYC, Intel Xeon).", "r²SCAN response to a field in the DFT code, 4 runs (97 to 102 atoms): 16 to 23 s each on one H100.", "r²SCAN+rVV10 force constants in the DFT code, along moves proposed by the learned potential PET-MAD-S 1.6, 4 runs (97 to 102 atoms): 137 to 201 s each on 16 vCPUs (AMD EPYC, Intel Xeon)."]}